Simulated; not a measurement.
{"formula": "TlDyTe2", "space_group": "R-3m", "property": "surface energy and band edges", "of": {"face": "(0 1 -1 2)", "termination": "Te, with TlDy at 1.73 Å beneath it as cut"}, "method": {"name": "r²SCAN+rVV10 on a slab, with HSE06 for the band edges that are marked so", "program": "our DFT code", "known_error": "In our tests on ten faces, ionisation energies were on average 0.4 eV off in HSE06 and 0.8 in r²SCAN, and up to 1.1 and 1.7 too low (MgO), and seven faces' affinities 0.3 and 0.4 eV off on average, and up to 0.9 and 1.2; the surface energy is untested."}, "notes": ["The cut parts a slightly buckled plane of atoms, and a face that ends in the whole plane can have very different values.", "The cut breaks 10.7 Tl–Te (3.43 Å) and 5.4 Dy–Te (3.08 Å) bonds per nm², for the two new faces together.", "The band edges leave out the 4f levels of Dy, which may really lie in the gap and set the ionisation energy or the affinity.", "The slab is bare and stoichiometric. A learned potential (PET-OMat) chose its cut and starting positions, from which r²SCAN+rVV10 relaxed it, with its middle held. A reconstruction may have been missed.", "The remaining notes are on the crystal's structure and ground state.", "Dy is calculated as trivalent, with its 4f electrons held in the core, so their moment and levels are left out. Its PAW file is pslibrary's, regenerated with an added f projector that was set by agreement with VASP.", "Without spin–orbit coupling, a narrow gap in r²SCAN+rVV10 of a compound of Sb, Te, Hg or Tl can be too wide as well as too narrow.", "With spin–orbit coupling a gap in r²SCAN+rVV10 is usually too narrow, so it needn't be nearer the real one than the gap without.", "The ground state's values with spin–orbit coupling are our DFT code's without it, plus the changes that VASP finds in r²SCAN, since our DFT code can't add it with our PAW files that hold 4f electrons in the core."], "caution": "The crystal's structure or ground state is in some doubt; see the notes after the results.", "structure": {"cell": {"a": 4.399, "c": 24.271}, "sites": [["Tl", "3a", 0, 0, 0], ["Dy", "3b", 0, 0, 0.5], ["Te", "6c", 0, 0, 0.2384]], "relaxed_in": "r²SCAN+rVV10", "starting_structure": "a calculated one from the Materials Project", "slab": {"atoms": 24, "thickness_A": 21.8, "surface_cell": {"a": 4.4, "b": 8.48, "gamma": 90.0}}}, "values": {"surface_energy_J_per_m2": 0.61, "ionisation_energy_eV": 4.86, "electron_affinity_eV": 4.12, "ionisation_energy_hse06_eV": 4.9, "electron_affinity_hse06_eV": 3.95, "gap_at_face_eV": 0.73, "tensile_surface_stress_averaged_over_directions_N_per_m": 0.2, "outer_atoms_move_out_from_slab_middle_A": {"Te": 0.01}}, "ground_state": {"method": "r²SCAN+rVV10", "program": "our DFT code", "energy_above_hull_meV_per_atom": 0, "magnetic_order_without_4f_moments": "none"}, "notes_on_the_results": {"notes": ["The values leave out spin–orbit coupling, which takes the crystal's gap from 0.73 to 0.61 eV, and can move both band edges.", "The remaining notes are on the crystal's structure and ground state.", "The ground state's band edges weren't searched for again with spin–orbit coupling, so its gap with that may be too wide."]}, "run_times": {"this_property": ["The learned potential PET-OMat, first guess at the structure, which DFT may not use (4 atoms): 8 s on 4 vCPUs (AMD EPYC).", "The learned potential PET-OMat, screening and relaxations of candidate slabs, 3 runs (at most 128 atoms): from 19 s (1 face) to 1.7 min (13 faces) on 16 vCPUs, summing to 2.3 min.", "Our DFT code, r²SCAN+rVV10 relaxation in a fixed cell, 6 runs (18 k-points, cell with vacuum): from 20 s (24 atoms, 4 steps) to 64 s (28 atoms, 5 steps) on 16 vCPUs, summing to 3.0 min.", "Our DFT code, r²SCAN+rVV10 single point, 6 runs (cell with vacuum): from 13 s (16 atoms, 28 k-points) to 22 s (24 atoms, 28 k-points) on 16 vCPUs, summing to 1.7 min.", "Our DFT code, r²SCAN+rVV10 single point, 6 runs: from 13 s (4 atoms, 231 k-points) to 35 s (20 atoms, 8 k-points, cell with vacuum) on 4 vCPUs (Intel Xeon), summing to 2.5 min.", "Our DFT code, r²SCAN+rVV10 single point with band energies, 3 runs (cell with vacuum): from 29 s (24 atoms, 28 k-points, bands at 26 k-points) to 39 s (28 atoms, 21 k-points, bands at 21 k-points) on 16 vCPUs (AMD EPYC), summing to 1.8 min.", "Our DFT code, r²SCAN+rVV10 single point with band energies, 2 runs (4 atoms, bands at 1 k-point): 6 s (108 k-points) and 8 s (196 k-points) on 4 vCPUs (Intel Xeon).", "Our DFT code, HSE06 single point with band energies (4 atoms, 108 k-points, bands at 2 k-points): 35 s on 16 vCPUs (Intel Xeon).", "Our DFT code, HSE06 single point, 3 runs (cell with vacuum): from 6.9 min (16 atoms, 12 k-points) to 21 min (20 atoms, 8 k-points) on 16 vCPUs (AMD EPYC), summing to 39 min.", "Together these used 13 vCPU-hours.", "These runs were for 3 cuts of its faces together."]}}